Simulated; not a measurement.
{"formula": "Pu2H2TeSe", "space_group": "P-3m1", "property": "band gap", "method": {"name": "HSE06, without phonons or spin–orbit coupling", "program": "dft", "known_error": "We have no test on such magnets, and in our tests on four magnetic dioxides of actinides HSE06 missed the measured gap by 0.3 eV on average."}, "notes": ["HSE06 with spin–orbit coupling isn't set up here for magnets.", "Spin–orbit coupling, which is left out, splits a partly filled f shell, and may change this gap markedly.", "The remaining notes are on the crystal's structure and ground state.", "A partly filled 5f shell has several states in r²SCAN, and a calculation can end in one that is up to 0.1 eV per atom above the lowest, with another gap and another ranking of the magnetic orders. In our tests, r²SCAN's volumes for metals with moments on plutonium ran from 6% too small to 10% too large.", "The ground state's moments on plutonium are the spins alone, without the orbital moments that spin–orbit coupling brings. The real moments on plutonium, and their order, may be quite different, and in many such metals they vanish.", "DFT can miss strong correlation in the 5f bands of plutonium, so the real states at the Fermi level may be quite different.", "r²SCAN can give a metal moments that are too large, or that the real one lacks, and can choose the wrong order."], "caution": "Some of these results are doubtful; see the notes after them.", "structure": {"cell": {"a": 4.006, "c": 8.281}, "sites": [["Pu", "2d", "1/3", "2/3", 0.2667], ["H", "2d", "1/3", "2/3", 0.7422], ["Te", "1a", 0, 0, 0], ["Se", "1b", 0, 0, 0.5]], "relaxed_in": "r²SCAN", "starting_structure": "a calculated one from the Alexandria database"}, "values": {"band_gap_eV": 0.93, "gap_type": "direct", "valence_top_at": "Γ", "conduction_bottom_at": "Γ", "least_direct_gap_eV": 0.93, "band_gap_with_spin_orbit_eV": null}, "ground_state": {"method": "r²SCAN", "program": "dft", "energy_above_hull_meV_per_atom": 12, "band_gap_eV": 0.0, "band_gap_with_spin_orbit_eV": 0.0, "magnetic_order": "ferromagnetic", "kind_of_order_is_decided_in_this_method": false}, "notes_on_the_results": {"notes": ["Both edges belong to the majority spin.", "HSE06's state is the lower of two that were found with the d or f orbitals filled differently, by 3 meV per atom.", "The structure was relaxed as a metal's, since r²SCAN leaves it no gap.", "The remaining notes are on the crystal's structure and ground state.", "The magnetic order is undecided, since an order that lay near or below parallel spins in rougher runs has no final run on this structure.", "A distortion to a lower symmetry strains the crystal by up to 0.3% and shifts atoms by up to 0.02 Å, which is averaged out in the structure that is given.", "Spin–orbit coupling takes the ground state's density of states at the Fermi level from 0.35 to 0.44 per eV per atom."]}, "run_times": {"this_property": ["HSE06 single point with band energies, 3 runs (6 atoms, 144 k-points, spin-polarised): from 8.6 min (bands at 11 k-points) to 19 min (bands at 8 k-points) on 16 vCPUs, summing to 38 min.", "PBEsol+U single point, 2 runs (6 atoms, 30 k-points, spin-polarised): 23 to 72 s each on 4 vCPUs (Intel Xeon).", "PBEsol+U search for the lowest filling of the orbitals (6 atoms, 30 k-points, spin-polarised, light settings): 4.6 min on 4 vCPUs (Intel Xeon).", "Together these used 11 vCPU-hours."]}}